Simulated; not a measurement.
{"formula": "Sc4O4Se3", "space_group": "Amm2", "property": "spin–orbit splittings at the band edges", "method": {"name": "r²SCAN with spin–orbit coupling", "program": "dft", "known_error": "In our tests on 11 semiconductors with no atom heavier than tellurium, r²SCAN's split-off energies were typically 5% under the measured ones (in Carrier and Wei, arXiv:cond-mat/0403409), while its gaps are usually too narrow, and its spin splittings have had only one test against measurement (Sakano et al., arXiv:1205.3005)."}, "notes": ["The bands, and so the gap, were made self-consistent with spin–orbit coupling, with no atom moved.", "Coordinates of k are in the reciprocal axes of the conventional cell."], "values": {"r²SCAN_gap_without_the_coupling_eV": 0.9, "r²SCAN_gap_with_the_coupling_eV": 0.89, "valence_top_at": "zone-boundary point k = (0.5, 0, 0)", "conduction_bottom_at": "zone-boundary point k = (0.5, 0, 1)", "valence_spin_splitting_meV": 0, "valence_spin_splitting_coefficient_α_eV_Å": "under 0.05", "conduction_spin_splitting_meV": 0, "conduction_spin_splitting_coefficient_α_eV_Å": "under 0.05"}, "structure": {"cell": {"a": 8.048, "b": 3.58, "c": 11.667}, "sites": [["Sc", "2a", 0, 0, 0.0093], ["Sc", "2b", 0.5, 0, 0], ["Sc", "4c", 0.2411, 0, 0.3462], ["O", "2a", 0, 0, 0.4236], ["O", "2b", 0.5, 0, 0.4063], ["O", "4c", 0.246, 0, 0.9388], ["Se", "2a", 0, 0, 0.6968], ["Se", "4c", 0.3492, 0, 0.6712]], "relaxed_in": "r²SCAN", "starting_structure": "a calculated one, made by putting other elements into a structure from the Materials Project or the Crystallography Open Database and relaxing it with the learned potential PET-OMat"}, "ground_state": {"method": "r²SCAN", "program": "dft", "energy_above_hull_meV_per_atom": 49, "magnetic_order": "none"}, "notes_on_the_results": {"notes": ["Without the coupling, neither edge is a threefold level that lies clear of the other bands, so no split-off energy is given.", "Spins at the valence edge: the band's two branches lie within 1 meV of each other. Near the zone-boundary point k = (0.5, 0, 0) they have no splitting that is linear in k, or one with a coefficient under 0.05 eV Å. The fit gives about 0.011, which is too small to be resolved here.", "Spins at the conduction edge: the band's two branches lie within 1 meV of each other. Near the zone-boundary point k = (0.5, 0, 1) they have no splitting that is linear in k, or one with a coefficient under 0.05 eV Å. The fit gives about 0.040, which is too small to be resolved here.", "The remaining notes are on the crystal's structure and ground state.", "At its size, the gap in r²SCAN is typically 20 to 40% too narrow, by our tests, and can be under half the real one."]}, "run_times": {"this_property": ["r²SCAN+SOC single point with band energies (11 atoms, 96 k-points, with a search for the band edges over many further k-points): 37 s on 16 vCPUs (AMD EPYC)."]}}